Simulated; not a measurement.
{"formula": "Rb2CeSnSe4", "space_group": "P2/m", "property": "electric field gradients and quadrupole couplings", "method": {"name": "r²SCAN+rVV10", "program": "dft", "known_error": "In our tests on 74 crystals, 83 quadrupole couplings of various elements lay typically 10% from the measured ones, and within 25% four times in five, though small ones can be far off."}, "notes": ["The gradients are for atoms at rest. Vzz is the tensor's principal value of largest size. A coupling is the size of eQVzz/h, for the isotope's tabulated quadrupole moment Q (Stone, IAEA, INDC(NDS)-0833, 2021). A site's number counts its element's sites in the structure's order.", "Spin–orbit coupling is left out, which can move the gradients at and beside Ce and Sn. In our tests it moved some heavy elements' by next to nothing, and Bi's in Bi₂Se₃ by over half.", "The remaining notes are on the crystal's structure and ground state.", "r²SCAN leaves the 4f electron of trivalent Ce at the Fermi level, which can make an insulator a metal. A partly filled 4f shell has several states in r²SCAN, and a calculation can end in one that is up to 0.1 eV per atom above the lowest.", "The ground state's two gaps alone don't show whether spin–orbit coupling has inverted the bands.", "With spin–orbit coupling a gap in r²SCAN+rVV10 is usually too narrow, unless the bands are inverted, so it needn't be nearer the real one than the gap without."], "caution": "Some of these results are doubtful; see the notes after them.", "values": {"sites": {"Rb1": {"Vzz_1e21_V_per_m2": -5.01, "asymmetry": 0.18, "Vzz_axis": "at 45° to its shortest bond (to Se)", "isotope": "87Rb", "quadrupole_coupling_size_MHz": 16.2, "highest_NQR_line_MHz": 8.13}, "Rb2": {"Vzz_1e21_V_per_m2": -4.1, "asymmetry": 0.3, "Vzz_axis": "at 46° to its shortest bond (to Se)", "isotope": "87Rb", "quadrupole_coupling_size_MHz": 13.2, "highest_NQR_line_MHz": 6.72}, "Ce": {"Vzz_1e21_V_per_m2": null}, "Sn": {"Vzz_1e21_V_per_m2": 1.77, "asymmetry": 0.17}, "Se1": {"Vzz_1e21_V_per_m2": 7.98, "asymmetry": 0.04}, "Se2": {"Vzz_1e21_V_per_m2": -9.77, "asymmetry": 0.05}}}, "structure": {"cell": {"a": 7.545, "b": 4.313, "c": 8.142, "beta": 107.25}, "sites": [["Rb", "1a", 0, 0, 0], ["Rb", "1e", 0.5, 0.5, 0], ["Ce", "1f", 0, 0.5, 0.5], ["Sn", "1g", 0.5, 0, 0.5], ["Se", "2m", 0.2245, 0, 0.6969], ["Se", "2n", 0.253, 0.5, 0.3023]], "relaxed_in": "r²SCAN+rVV10", "starting_structure": "a calculated one from the Alexandria database"}, "ground_state": {"method": "r²SCAN+rVV10", "program": "dft", "energy_above_hull_meV_per_atom": 54, "magnetic_order": "none"}, "notes_on_the_results": {"notes": ["In 10²¹ V/m², Vzz comes out as +9.17 (asymmetry 0.97) at Ce. That isn't given as a value, since the f shell may be partly filled, and this calculation can't be relied on for which of its orbitals are filled.", "Where the asymmetry is near 1, Vzz's sign and axis say little.", "The remaining notes are on the crystal's structure and ground state.", "In r²SCAN+rVV10, a gap as narrow as this crystal's is often half the real one, or less.", "Its Ce comes out tetravalent, with no moment, which is doubtful in a compound without N, O, F or Cl: in our tests Ce was trivalent in all 30 such compounds that had a gap and a measured structure, though most of their formulas ask for that. So the real crystal, if it exists, may have moments on Ce, and then a narrower gap or none, whatever the method's usual error."]}, "run_times": {"this_property": ["r²SCAN+rVV10 single point with electric field gradients (8 atoms, 144 k-points): 31 s on 4 vCPUs (Intel Xeon)."]}}